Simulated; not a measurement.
{"formula": "Ba3VO5", "space_group": "I4/mcm", "property": "Bader charges", "method": {"name": "r²SCAN+U (U = 1 eV on V), with Bader's analysis of the density", "program": "our DFT code", "known_error": "In our tests on over 100 crystals, our DFT code's and VASP's mean charges of an element differed by 0.01 e in the median, and by about 0.3 e at most, in perchlorates, where our DFT code's match a calculation with all the electrons."}, "notes": ["Sites are numbered by element in the order of the structure's list, and are given only where an element's atoms differ by 0.05 e or more.", "A Bader charge is not an oxidation state: in a salt it's usually smaller, and in an alloy it also counts how the atoms share the space.", "Our own script averages the atoms' charges, and gives any maximum of the density on a bond between two like atoms of a non-metal or metalloid to those atoms.", "The remaining notes are on the crystal's structure and ground state.", "r²SCAN+U can choose the wrong magnetic order, or give one to a crystal that really has none.", "A U can give moments to a compound with one d electron that really has none, as it does the metal SrVO₃, and VO₂, whose ions really pair."], "caution": "The crystal's structure or ground state is in some doubt; see the notes after the results.", "structure": {"cell": {"a": 7.27, "c": 11.89}, "sites": [["Ba", "4a", 0, 0, 0.25], ["Ba", "8h", 0.1796, 0.6796, 0], ["V", "4b", 0, 0.5, 0.25], ["O", "4c", 0, 0, 0], ["O", "16l", 0.1358, 0.6358, 0.344]], "relaxed_in": "r²SCAN+U (U = 1 eV on V)", "starting_structure": "a calculated one from the Materials Project"}, "values": {"mean_charges_e": {"Ba": 1.55, "V": 2.02, "O": -1.33}, "charges_of_unlike_sites_e": {"Ba1": 1.59, "Ba2": 1.53, "O1": -1.46, "O2": -1.3}, "mean_basin_volumes_Å3": {"Ba": 23.5, "V": 8.2, "O": 15.7}}, "ground_state": {"method": "r²SCAN+U", "program": "our DFT code", "energy_above_hull_meV_per_atom": 0, "magnetic_order": "antiferromagnetic", "kind_of_order_is_decided_in_this_method": false}, "notes_on_the_results": {"notes": ["The remaining notes are on the crystal's structure and ground state.", "The magnetic order is undecided, since the lowest states are too close to rank with confidence.", "The gap depends on the order: in r²SCAN+U and on the same k-points, another state, with a net moment of 1.0 μB per formula unit, has a gap that is 0.17 eV narrower."]}, "run_times": {"this_property": ["Our DFT code, r²SCAN+U single point with Bader charges (18 atoms, 5×5×5 k-mesh, spin-polarised): 89 s on 4 vCPUs (AMD EPYC)."]}}